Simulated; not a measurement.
{"step": "SiF2I2* → SiF2I* + I*", "face": "CoSi(100)", "about": "Part of a network of reactions for the thermal atomic layer deposition of CoSi on itself. The slab was cut from the crystal at rev-vdW-DF2's lattice (a = 4.419 Å), and is 7.5 Å thick, with its lowest 50% of atoms held and Co and Si outermost. In rev-vdW-DF2 it had the lowest surface energy, by only 1 to 3%, of 29 endings of 6 low-index faces that aren't polar, each in its smallest cell, at chemical potentials midway between those of the film's equilibria with its two neighbouring solids. In rev-vdW-DF2's tests of this slab with Cl, CO and an adatom, a finer k-mesh than the energies' moved an energy of adsorption by up to 0.008 eV (0.5%), a wider cell (where the site was the same) by 0.005 eV (0.3%), and more held layers by 0.01 eV (0.7%), where the percentages are of those energies' mean size. The clean slab has no moment in rev-vdW-DF2, but r²SCAN+rVV10 has a magnetic state that is 20 meV an atom lower, which isn't used.", "method": "Plane-wave PAW DFT in our DFT code. rev-vdW-DF2 made the structures and vibrations, from starts that learned potentials proposed, and r²SCAN+rVV10, optB88-vdW and RPBE are single points on those structures. optB88-vdW is close kin to rev-vdW-DF2, so their agreement shows little, and RPBE has no dispersion, so it binds large fragments too weakly. A star marks what is adsorbed. Each fragment is alone in its cell on a clean face, where a film that grows is crowded and rough. Energies are electronic, with no zero-point energy unless they say so. The slab is Co48Si48, with its lowest 48 atoms held, in a cell of 1.17 nm² by 25 Å, with a dipole correction. Its k-mesh is 2×2 shifted for structures and 3×3 for energies, which are extrapolated from a Gaussian smearing of 0.2 eV. Each energy had a search for lower electronic states. rev-vdW-DF2's also tested for a magnet, and the other methods have spin only where it found one. Wavenumbers are with the slab held still, so by the reduced mass the stretch of a bond to one of its atoms is too low, by up to about half where that atom is much the lighter. Reactants and products are each at their lowest found, and apart, from runs that aren't among those timed here. For a metal complex that any cycle doses, a whole silane, H2, O2, O3 and N2O, that is only among the forms in which it lands from the gas. Free molecules and solids were relaxed in rev-vdW-DF2 too, in cells and meshes of their own, and each method has one cutoff for them and the slab. Atoms count as bonded within 1.22 times the sum of their covalent radii plus 0.1 Å, and hollows of different stacking aren't told apart.", "search": "The learned potential PET-MAD began 18 scans and 40 guesses with the bonds half made, and refined the lowest, which it also tried at 24 other places. Another learned potential climbed from 32 copies of the lowest tops. DFT tried 4 of the lowest paths, and a lower one may exist. Moves between sites and conformers are taken to be faster than the step. One calculator jumped between all these structures, which is the likely cause of any warning on its trajectory's energy.", "known_errors": ["Against 15 barriers of small molecules on Ru, Rh, Ir and NiAl, derived from measurements (three are those of functionals that match molecular beams, one of them RPBE), the mean absolute error was 0.41 eV (46% of the mean size) in rev-vdW-DF2, 0.50 (55%) in r²SCAN+rVV10, 0.35 (39%) in optB88-vdW and 0.16 (18%) in RPBE. On average rev-vdW-DF2 put the 7 from the gas 0.56 eV (77%) too low, the 5 splittings on the surface 0.29 eV (31%) too low and the 3 recombinations 0.28 eV (22%) too high. In rev-vdW-DF2, 29 differences between them of over 0.2 eV (0.87 on average) were 58% off, and 86% had the right sign. So rev-vdW-DF2 missed our pass mark (0.2 eV and 25%, with differences under 50% off and 85% right in sign). RPBE met it. Trends between faces are barely tested. No measured case had a halogen, a precursor or a large ligand, or was on Mo or a silicide.", "A random 162 steps were searched again on PET-MAD alone, about three times as hard and from another seed. In rev-vdW-DF2 its top was over 0.1 eV lower (about 14% of a typical barrier) in 24, and that much higher in 11. Only 10 of the lower ones were converged saddles that lead to the products, and those were at most 0.5 eV lower.", "As a test of the program alone, VASP made r²SCAN+rVV10 single points on the same structures for 1099 steps of smaller fragments without spin. Its barriers differed from our DFT code's by a mean 0.004 eV (0.6% of their mean size), and by at most 0.03."], "outcome": "The top is a saddle that was converged on DFT's forces, with a negative curvature along its mode. DFT relaxations from its two sides gave the structures before and after it. Those could stop at 0.05 eV/Å, so either may be a shelf and no true minimum.", "top_above_the_reactants_eV": {"rev-vdW-DF2": 0.09, "r²SCAN+rVV10": 0.15, "optB88-vdW": 0.1, "RPBE": 0.12, "range": "0.06 eV, 52% of their mean size (0.06 eV without RPBE)"}, "top_above_the_free_molecule_eV": {"rev-vdW-DF2": -1.17, "r²SCAN+rVV10": -1.25, "optB88-vdW": -1.19, "RPBE": -0.03, "range": "1.22 eV, 134% of their mean size (0.08 eV without RPBE)", "signs": "too near zero to tell"}, "reaction_energy_eV": {"rev-vdW-DF2": -1.54, "r²SCAN+rVV10": -1.58, "optB88-vdW": -1.53, "RPBE": -1.48, "range": "0.10 eV, 7% of their mean size (0.05 eV without RPBE)", "signs": "agree"}, "rates": {"about": "By transition-state theory, at kT/h over the highest in free energy of the top and the two sides, with no tunnelling, diffusion or count of equivalent paths. Where two fragments meet, a constant is per site, and is to be multiplied by both coverages. The adsorbate's atoms vibrate harmonically on a rigid slab, with imaginary modes and those under 50 cm⁻¹ raised to that, which understates the entropy of what is loosely bound.", "°C": [200, 300, 400], "forward": {"rev-vdW-DF2_zero_point_change_to_the_top_eV": -0.01, "rev-vdW-DF2_prefactor_over_the_top_at_300_°C_per_s": "3.7e+12", "log10_rate_constant_per_s": {"rev-vdW-DF2": [11.7, 11.9, 12.0], "r²SCAN+rVV10": [11.1, 11.4, 11.6], "optB88-vdW": [11.7, 11.8, 12.0], "RPBE": [11.4, 11.6, 11.8], "range": [0.6, 0.5, 0.4], "range_without_RPBE": [0.6, 0.5, 0.4]}}, "backward": {"rev-vdW-DF2_zero_point_change_to_the_top_eV": 0.0, "rev-vdW-DF2_prefactor_over_the_top_at_300_°C_per_s": "2.7e+12", "log10_rate_constant_per_s": {"rev-vdW-DF2": [-5.0, -2.0, 0.2], "r²SCAN+rVV10": [-6.0, -2.7, -0.5], "optB88-vdW": [-4.9, -1.9, 0.3], "RPBE": [-4.7, -1.7, 0.4], "range": [1.3, 1.0, 0.9], "range_without_RPBE": [1.1, 0.8, 0.8]}}, "from_the_gas": {"about": "Of an ideal gas that is trapped at every collision, and then either leaves or takes this step, on 15 sites a nm².", "collisions_per_site_and_s_at_10_Pa": [4500.0, 4100.0, 3800.0], "log10_chance_per_collision": {"rev-vdW-DF2": [0.0, 0.0, 0.0], "r²SCAN+rVV10": [0.0, 0.0, 0.0], "optB88-vdW": [0.0, 0.0, 0.0], "RPBE": [-4.7, -4.6, -4.5], "range": [4.7, 4.6, 4.5], "range_without_RPBE": [0.0, 0.0, 0.0]}}}, "in_rev-vdW-DF2": {"apart": {"SiF2I2*": "I to 1 Co (×2)", "SiF2I*": "Si to 1 Co; I to 1 Co", "I*": "I to 1 Co and 1 Si"}, "along_the_path": {"before": {"eV_against_the_top_on_the_structures_mesh": -0.05, "parting_Si2–I5_Å": 2.49, "bonded": "I to 1 Co (×2)"}, "top": {"eV_against_the_top_on_the_structures_mesh": 0.0, "parting_Si2–I5_Å": 2.55, "bonded": "I to 1 Co (×2)"}, "after": {"eV_against_the_top_on_the_structures_mesh": -0.71, "parting_Si2–I5_Å": 4.0, "bonded": "Si to 1 Si; I to 1 Co; I to 1 Co and 1 Si"}}, "at_the_top": {"bonds_to_the_slab_Å": {"I4–Co(s)": [2.58], "I5–Co(s)": [2.57]}, "own_bonds_Å": {"F1–Si2": 1.6, "Si2–F3": 1.6, "Si2–I4": 2.54, "Si2–I5": 2.55}, "bader_charge_e": -0.0, "bader_charges_e": {"F1": -0.85, "Si2": 2.19, "F3": -0.85, "I4": -0.24, "I5": -0.24}, "work_function_eV": {"clean": 4.79, "with_it": 4.7}, "d_band_centre_of_the_bonded_atoms_when_clean_eV": -1.05, "largest_move_of_a_slab_atom_Å": 0.11, "wavenumbers_cm-1": "58i 26 29 34 45 85 87 108 139 143 174 322 380 805 878", "structure_Å": "F1 0.00 0.00 2.97; Si2 1.14 1.10 3.20; F3 1.28 1.22 4.80; I4 0.31 3.42 2.59; I5 3.44 0.20 2.59; Co(s) 0.17 3.26 0.02; Co(s) 3.32 0.10 0.02"}}, "notes": ["SiF2I2* is taken as it lands from the gas, with no full bond from its Si to the slab. A form with one may be much lower, and may be the one in which it lands on another face."], "run_times": ["a search for a fragment's poses with the learned potential PET-MAD (101 atoms): 1,130 s on 16 vCPUs (Intel Xeon).", "a search for a step's saddles with the learned potential PET-MAD (101 atoms): 2,416 s on 16 vCPUs (AMD EPYC).", "rev-vdW-DF2 search for a saddle and its ends in our DFT code, with the learned potential PET-MAD choosing the steps, 2 runs (101 atoms): 1,692 to 3,295 s each on 16 vCPUs (AMD EPYC, Intel Xeon).", "rev-vdW-DF2 relaxation of a slab in our DFT code (96 atoms): 26 s on 16 vCPUs (AMD EPYC).", "rev-vdW-DF2 single point on a slab in our DFT code, with a search for lower electronic states, 3 runs (96 to 101 atoms): 18 to 908 s each on 16 vCPUs (AMD EPYC).", "r²SCAN+rVV10 single point on a slab in our DFT code, with a search for lower electronic states, 2 runs (96 to 101 atoms): 173 to 717 s each on 16 vCPUs (AMD EPYC, Intel Xeon).", "optB88-vdW single point on a slab in our DFT code, with a search for lower electronic states, 2 runs (96 to 101 atoms): 42 to 140 s each on 16 vCPUs (AMD EPYC, Intel Xeon).", "RPBE single point on a slab in our DFT code, with a search for lower electronic states, 2 runs (96 to 101 atoms): 36 to 58 s each on 16 vCPUs (AMD EPYC).", "searches for saddles and their ends with a learned potential, and not DFT (101 atoms): 21 s on one shared H100.", "rev-vdW-DF2 force constants of an adsorbate by finite differences in our DFT code (101 atoms): 598 s on 16 vCPUs (AMD EPYC)."]}